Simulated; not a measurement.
{"formula": "K3ZnF6", "space_group": "P2_1/c", "property": "Bader charges", "method": {"name": "r²SCAN, with Bader's analysis of the density", "program": "our DFT code", "known_error": "In our tests on over 100 crystals, our DFT code's and VASP's mean charges of an element differed by 0.01 e in the median, and by about 0.3 e at most, in perchlorates, where our DFT code's match a calculation with all the electrons."}, "notes": ["Sites are numbered by element in the order of the structure's list, and are given only where an element's atoms differ by 0.05 e or more.", "A Bader charge is not an oxidation state: in a salt it's usually smaller, and in an alloy it also counts how the atoms share the space.", "Our own script averages the atoms' charges, and gives any maximum of the density on a bond between two like atoms of a non-metal or metalloid to those atoms.", "Electrons between the atoms, as in an electride, count as an atom's unless the density has a maximum there.", "The remaining notes are on the crystal's structure and ground state.", "Without a U, r²SCAN can turn an insulating oxide or halide with moments into a metal.", "r²SCAN can give a metal moments that are too large, or that the real one lacks, and can choose the wrong order."], "caution": "The crystal's structure or ground state is in some doubt; see the notes after the results.", "structure": {"cell": {"a": 6.076, "b": 6.31, "c": 10.502, "beta": 126.07}, "sites": [["K", "2a", 0, 0, 0], ["K", "4e", 0.267, 0.0509, 0.7479], ["Zn", "2d", 0.5, 0, 0.5], ["F", "4e", 0.1996, 0.0367, 0.2903], ["F", "4e", 0.2803, 0.6775, 0.0387], ["F", "4e", 0.3858, 0.2439, 0.0585]], "relaxed_in": "r²SCAN", "starting_structure": "a calculated one from the Alexandria database"}, "values": {"mean_charges_e": {"K": 0.9, "Zn": 1.72, "F": -0.74}, "charges_of_unlike_sites_e": {"F1": -0.68, "F2": -0.75, "F3": -0.77}, "mean_basin_volumes_Å3": {"K": 19.3, "Zn": 7.3, "F": 16.2}}, "ground_state": {"method": "r²SCAN", "program": "our DFT code", "energy_above_hull_meV_per_atom": 10, "magnetic_order": "ferromagnetic", "kind_of_order_is_decided_in_this_method": false}, "notes_on_the_results": {"notes": ["The remaining notes are on the crystal's structure and ground state.", "Another structure of this formula, one built by analogy with a form of K₃GaF₆, in space group I4/m, lies 8 meV per atom below the crystal.", "The magnetic order is undecided, since the lowest states are too close to rank with confidence."]}, "run_times": {"this_property": ["Our DFT code, r²SCAN single point with Bader charges (20 atoms, 256 k-points, spin-polarised): 69 s on 16 vCPUs (AMD EPYC)."]}}